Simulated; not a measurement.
{"formula": "Na2ZnSbH", "space_group": "P2_1/m", "property": "band gap", "method": {"name": "HSE06, without phonons or spin–orbit coupling, but for the values that name the coupling", "program": "dft", "known_error": "In our tests on 150 semiconductors to which it gave 1 to 4 eV, HSE06 missed the measured gap by 0.3 eV on average, and was up to about 1 eV too narrow in ionic ones."}, "notes": ["HSE06's band edges were sought on its k-mesh, at points where the ground state's bands lie at or near their edges, and where its own levels pointed to a narrower gap. So a place that symmetry doesn't fix is usually taken from those bands, and is only rough.", "The change that spin–orbit coupling makes to the gap is from HSE06 made self-consistent with it.", "In our tests on 16 gaps under 4 eV, HSE06 with the coupling was 0.2 eV narrower than measured on average, and it can be 1 eV narrower in an ionic crystal.", "Coordinates of k are in the reciprocal axes of the conventional cell."], "structure": {"cell": {"a": 6.335, "b": 4.383, "c": 8.435, "beta": 108.91}, "sites": [["Na", "2e", 0.1888, 0.25, 0.406], ["Na", "2e", 0.2236, 0.25, 0.9516], ["Zn", "2e", 0.5771, 0.25, 0.7629], ["Sb", "2e", 0.6558, 0.25, 0.2928], ["H", "2e", 0.8484, 0.25, 0.842]], "relaxed_in": "r²SCAN", "starting_structure": "a calculated one from the Alexandria database"}, "values": {"band_gap_eV": 2.0, "gap_type": "indirect", "valence_top_at": "Γ", "conduction_bottom_at": "near k = (0.17, 0.48, −0.5)", "least_direct_gap_eV": 2.29, "least_direct_gap_at": "near k = (0.15, 0.47, −0.48)", "band_gap_with_spin_orbit_eV": 1.83, "least_direct_gap_with_spin_orbit_eV": 2.27}, "ground_state": {"method": "r²SCAN", "program": "dft", "energy_above_hull_meV_per_atom": 20, "band_gap_eV": 1.77, "band_gap_with_spin_orbit_eV": 1.61, "magnetic_order": "none"}, "run_times": {"this_property": ["HSE06 single point with band energies, 2 runs (10 atoms): 6 s (24 k-points, bands at 2 k-points) and 22 s (50 k-points, bands at 11 k-points) on 16 vCPUs.", "HSE06+SOC single point with band energies (10 atoms, 24 k-points, bands at 2 k-points): 42 s on 16 vCPUs (AMD EPYC).", "Together these used 19 vCPU-minutes."]}}